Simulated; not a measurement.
{"formula": "Cs2Rb2PtO4", "space_group": "C2/m", "property": "relaxed structure and formation energy", "method": {"name": "r²SCAN", "program": "dft", "known_error": "On oxides and halides in our tests, it missed measured formation enthalpies by 0.07 eV per atom and volumes by 1% on average. Its competing phases and elements may have used any of our builds. Put on one zero, their energies agreed within 0.13 meV per atom in nine of ten, but about one magnetic run in fifty ended in another state."}, "notes": ["A learned potential took the relaxation's first steps, and DFT finished it. No distortion of lower symmetry was looked for, except any that an order of spins or orbitals brings, so the crystal may be unstable against one.", "The values with spin–orbit coupling rest on a further run, with no atom moved and the spins started along c. All the others leave it out.", "The hull is built from a list of measured and predicted phases of these elements, in the same method. Most of those were relaxed by a learned potential and then loosely by DFT, which in a few left the potential's cell as it was.", "In our tests the cohesive energies of 22 transition metals missed by 0.4 eV per atom on average, and a compound carries its elements' errors in proportion.", "The formation energy is relative to bcc Cs, bcc Rb, fcc Pt and O₂ molecules.", "Our list of phases has no other structure of this formula, so none was compared.", "Its gap is called direct or indirect in the zone of the magnetic cell, which is twice as large as the crystal's primitive cell and folds its bands.", "The magnetic orders were compared without spin–orbit coupling, which is strong on Pt, and can change which is lowest.", "r²SCAN can choose the wrong magnetic order, or give one to a crystal that really has none."], "caution": "Some of these results are doubtful; see the notes after them.", "values": {"formation_energy_eV_per_atom": -1.225, "energy_above_hull_meV_per_atom": 0, "cohesive_energy_eV_per_atom": 3.44, "band_gap_eV": 0.29, "gap_is_direct": false, "least_direct_gap_eV": 0.32, "density_g_per_cm3": 5.65, "volume_Å3_per_atom": 22.71, "magnetic_order": "antiferromagnetic", "kind_of_order_is_decided_in_this_method": true, "net_moment_μB_per_formula_unit": 0.0, "formation_energy_with_spin_orbit_eV_per_atom": -1.235, "band_gap_with_spin_orbit_eV": 0.32, "dimensions_of_bonding": 3, "is_polar": false, "nearest_neighbours_Å": {"Pt–O": 1.94, "Rb–O": 2.76, "Cs–O": 2.99}, "neighbours": {"Cs": "6 O (2 at 2.99, 2 at 3.03 and 2 at 3.17 Å)", "Rb": "4 O (2 at 2.76 and 2 at 2.83 Å) [RbO₄, all to one side, with angles of 60, 87, 93 and 138°]", "Pt": "4 O at 1.94 Å [PtO₄ square]", "O": "1 Pt at 1.94 Å, 2 Rb at 2.76 and 2.83 Å and 3 Cs (1 at 2.99, 1 at 3.03 and 1 at 3.17 Å)"}, "shortest_distances_of_other_pairs_Å": {"Cs–Rb": 3.57, "Rb–Pt": 3.63, "Cs–Cs": 3.67, "Rb–Rb": 3.71, "Cs–Pt": 3.74}, "lowest_mixture_of_other_formulas": [{"formula": "Cs4PtO4", "space_group": "C2/m", "share_of_atoms": 0.5, "formation_energy_eV_per_atom": -1.22, "structure_is_by_analogy": true}, {"formula": "Rb4PtO4", "space_group": "C2/m", "share_of_atoms": 0.5, "formation_energy_eV_per_atom": -1.222, "structure_is_by_analogy": true}], "energy_above_that_mixture_meV_per_atom": -4}, "structure": {"cell": {"a": 10.237, "b": 6.641, "c": 6.352, "beta": 108.76}, "sites": [["Cs", "4i", 0.3849, 0, 0.1702], ["Rb", "4i", 0.1913, 0, 0.5913], ["Pt", "2a", 0, 0, 0], ["O", "8j", 0.1104, 0.2068, 0.1932]], "relaxed_in": "r²SCAN", "before_relaxation": {"source": "a calculated one, made by putting other elements into a structure from the Materials Project or the Crystallography Open Database and relaxing it with the learned potential PET-OMat", "space_group": "C2/m", "cell": {"a": 10.464, "b": 6.693, "c": 6.497, "beta": 109.16}, "sites": [["Cs", "4i", 0.3822, 0, 0.1602], ["Rb", "4i", 0.1907, 0, 0.5848], ["Pt", "2a", 0, 0, 0], ["O", "8j", 0.1096, 0.2064, 0.1919]]}}, "notes_on_the_results": {"notes": ["In its magnetic order, a distortion strains the crystal by up to 0.5% and shifts atoms by up to 0.05 Å, which is averaged out in the structure that is given. Before that averaging, Pt has 4 O (2 at 1.89 and 2 at 1.99 Å).", "Spin–orbit coupling changes the gap by at most a third, and on average narrows the direct gaps by under a third of the least one, so the bands are taken not to be inverted by it.", "Without a U, the gap in r²SCAN of a compound with moments on an open d shell can be several times too narrow."]}, "run_times": {"relaxation_and_ground_state": ["The learned potential PET-MAD, first guess at the structure, which DFT may not use (9 atoms): 13 s on 4 vCPUs (AMD EPYC).", "r²SCAN single point, 2 runs (9 atoms): 13 s (180 k-points, light settings) and 17 s (48 k-points, spin-polarised) on 4 vCPUs.", "r²SCAN single point, 19 runs (spin-polarised): from 7 s (9 atoms, 180 k-points, light settings) to 39 s (18 atoms, 224 k-points) on 16 vCPUs, summing to 5.0 min.", "r²SCAN relaxation, 3 runs (spin-polarised): from 17 s (18 atoms, 90 k-points, 4 steps) to 1.7 min (18 atoms, 108 k-points, 12 steps) on 16 vCPUs, summing to 2.4 min.", "r²SCAN single point with band energies, 3 runs (18 atoms, spin-polarised): from 11 s (32 k-points, bands at 13 k-points) to 87 s (224 k-points, bands at 165 k-points) on 16 vCPUs (AMD EPYC), summing to 2.3 min.", "r²SCAN+SOC single point with band energies, 2 runs (18 atoms, 32 k-points): 36 s (bands at 13 k-points) and 70 s (with a search for the band edges over many further k-points) on 16 vCPUs (AMD EPYC).", "Together these used 3.1 vCPU-hours."]}}